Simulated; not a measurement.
{"material": "amorphous P₀.₆Sc₀.₄O₂.₁ on GaN", "family": "amorphous insulators on GaN and silicon carbide", "design": {"channel": "GaN", "host": "P", "guest": "Sc", "share": 0.4, "nitrogen": 0}, "what": "one periodic stack of amorphous P₀.₆Sc₀.₄O₂.₁ and GaN(0001), with two interfaces", "formula": "Ga120Sc15H18N120O89P23", "method": "Quenched from the melt with the learned potential PET-MAD, and partly relaxed in r²SCAN with the channel's inner planes held. The barriers use this stack's line-up, HSE06 edges for the channel, and dielectric-dependent PBE0 edges for the vibrating glass. The channel is two mirrored halves, whose backs are capped with hydrogen and face each other across a gap.", "check_against_measurements": {"summary": "Barriers for holes were compared with 18 photoemission values from three groups, mostly of simple oxides on GaN. A change of insulator within one group's values was 0.63 eV off, against 1.03 eV for predicting no change, but among the metal oxides alone it was hardly better than predicting no change. Barriers for electrons failed the same check (1.6 eV off, no better than no change), and oxynitrides, the interface's own dipole and the other properties are unchecked.", "properties": {"barrier for holes": {"bar": "missed, with an error in a change of 0.63 eV, where 0.5 was allowed and predicting no change gives 1.03", "least_change_taken_as_resolved": "0.65 eV"}}, "failed": {"barrier for electrons": "an error in a change of 1.63 eV, against a bar of 0.50 and 1.60 for predicting no change"}}, "known_limit": "Against 12 measured cases on GaN and SiC, ten of this method's conduction edges were within about 0.8 eV, as often high as low. MgO's was about 3 eV too low, and that of an oxide of Al and Ti 1.5 eV too high. So a change in the barrier for electrons between insulators was no better than predicting none.", "caveats": ["By our own rule, a cell is partly crystallised if its cations' strongest Bragg peak is over half a perfect crystal's. Glassy ones have 0.15 to 0.4 of it, and some lie between.", "The hybrid's gaps of these glasses can miss those of real films by about 2 eV either way. Silica's is 9.9 eV against a measured 8.9 (Afanas'ev and Stesmans, 2000), and MgO's barriers on GaN are 2.3 eV for holes and 0.1 for electrons, against a measured 1.2 and 2.8 (Supardan and colleagues, 2019)."], "quench_ps": 14.1, "partly_crystallised": false, "strongest_bragg_peak_of_the_cations": 0.205, "barriers_ev": {"electrons": 4.041, "holes": 1.438}, "r2scan_gap_at_one_k_point_ev": 1.943, "largest_force_left_ev_angstrom": 0.118, "structure_from_learned_potential": {"lattice_angstrom": [[9.567, 5.524, 0.0], [-9.567, 5.524, 0.0], [0.0, 0.0, 47.243]], "sites_fractional": [["Ga", 0.9997, 0.5, 0.596], ["Ga", 0.1615, 0.8294, 0.5936], ["Ga", 0.0017, 0.0027, 0.5932], ["Ga", 0.1632, 0.3303, 0.5927], ["Ga", 0.3311, 0.669, 0.5922], ["Ga", 0.3332, 0.1703, 0.5926], ["Ga", 0.5018, 0.5067, 0.5935], ["Ga", 0.6688, 0.8374, 0.5919], ["Ga", 0.5072, 0.0073, 0.5962], ["Ga", 0.6679, 0.3355, 0.594], ["Ga", 0.8301, 0.6702, 0.5951], ["Ga", 0.839, 0.1719, 0.5927], ["N", 0.163, 0.6655, 0.5796], ["N", 0.3347, 0.9998, 0.5828], ["N", 0.167, 0.1673, 0.5786], ["N", 0.3311, 0.5001, 0.5811], ["N", 0.5014, 0.8391, 0.5809], ["N", 0.501, 0.3381, 0.5808], ["N", 0.6666, 0.6701, 0.5789], ["N", 0.8356, 0.0014, 0.5796], ["N", 0.6693, 0.1701, 0.5802], ["N", 0.8332, 0.5044, 0.582], ["N", 0.997, 0.834, 0.5804], ["N", 0.0031, 0.3374, 0.5791], ["Ga", 0.1651, 0.6656, 0.5388], ["Ga", 0.3338, 0.9994, 0.5397], ["Ga", 0.1662, 0.1666, 0.5382], ["Ga", 0.3329, 0.4996, 0.5391], ["Ga", 0.5005, 0.8349, 0.5391], ["Ga", 0.5006, 0.3344, 0.5391], ["Ga", 0.6673, 0.6671, 0.5384], ["Ga", 0.8341, 0.0003, 0.5386], ["Ga", 0.667, 0.167, 0.539], ["Ga", 0.8339, 0.501, 0.5399], ["Ga", 0.9989, 0.8331, 0.5391], ["Ga", 0.0006, 0.3343, 0.5386], ["N", 0.0, 0.5, 0.5254], ["N", 0.1667, 0.8333, 0.5254], ["N", 0.0, 0.0, 0.5254], ["N", 0.1667, 0.3333, 0.5254], ["N", 0.3333, 0.6667, 0.5254], ["N", 0.3333, 0.1667, 0.5254], ["N", 0.5, 0.5, 0.5254], ["N", 0.6667, 0.8333, 0.5254], ["N", 0.5, 0.0, 0.5254], ["N", 0.6667, 0.3333, 0.5254], ["N", 0.8333, 0.6667, 0.5254], ["N", 0.8333, 0.1667, 0.5254], ["Ga", 0.0, 0.5, 0.4839], ["Ga", 0.1667, 0.8333, 0.4839], ["Ga", 0.0, 0.0, 0.4839], ["Ga", 0.1667, 0.3333, 0.4839], ["Ga", 0.3333, 0.6667, 0.4839], ["Ga", 0.3333, 0.1667, 0.4839], ["Ga", 0.5, 0.5, 0.4839], ["Ga", 0.6667, 0.8333, 0.4839], ["Ga", 0.5, 0.0, 0.4839], ["Ga", 0.6667, 0.3333, 0.4839], ["Ga", 0.8333, 0.6667, 0.4839], ["Ga", 0.8333, 0.1667, 0.4839], ["N", 0.1667, 0.6667, 0.4704], ["N", 0.3333, 1.0, 0.4704], ["N", 0.1667, 0.1667, 0.4704], ["N", 0.3333, 0.5, 0.4704], ["N", 0.5, 0.8333, 0.4704], ["N", 0.5, 0.3333, 0.4704], ["N", 0.6667, 0.6667, 0.4704], ["N", 0.8333, 1.0, 0.4704], ["N", 0.6667, 0.1667, 0.4704], ["N", 0.8333, 0.5, 0.4704], ["N", 0.0, 0.8333, 0.4704], ["N", 1.0, 0.3333, 0.4704], ["Ga", 0.1667, 0.6667, 0.429], ["Ga", 0.3333, 1.0, 0.429], ["Ga", 0.1667, 0.1667, 0.429], ["Ga", 0.3333, 0.5, 0.429], ["Ga", 0.5, 0.8333, 0.429], ["Ga", 0.5, 0.3333, 0.429], ["Ga", 0.6667, 0.6667, 0.429], ["Ga", 0.8333, 1.0, 0.429], ["Ga", 0.6667, 0.1667, 0.429], ["Ga", 0.8333, 0.5, 0.429], ["Ga", 0.0, 0.8333, 0.429], ["Ga", 1.0, 0.3333, 0.429], ["N", 0.0, 0.5, 0.4154], ["N", 0.1667, 0.8333, 0.4154], ["N", 0.0, 0.0, 0.4154], ["N", 0.1667, 0.3333, 0.4154], ["N", 0.3333, 0.6667, 0.4154], ["N", 0.3333, 0.1667, 0.4154], ["N", 0.5, 0.5, 0.4154], ["N", 0.6667, 0.8333, 0.4154], ["N", 0.5, 0.0, 0.4154], ["N", 0.6667, 0.3333, 0.4154], ["N", 0.8333, 0.6667, 0.4154], ["N", 0.8333, 0.1667, 0.4154], ["Ga", 0.0, 0.5, 0.374], ["Ga", 0.1667, 0.8333, 0.374], ["Ga", 0.0, 0.0, 0.374], ["Ga", 0.1667, 0.3333, 0.374], ["Ga", 0.3333, 0.6667, 0.374], ["Ga", 0.3333, 0.1667, 0.374], ["Ga", 0.5, 0.5, 0.374], ["Ga", 0.6667, 0.8333, 0.374], ["Ga", 0.5, 0.0, 0.374], ["Ga", 0.6667, 0.3333, 0.374], ["Ga", 0.8333, 0.6667, 0.374], ["Ga", 0.8333, 0.1667, 0.374], ["N", 0.1667, 0.6667, 0.3605], ["N", 0.3333, 1.0, 0.3605], ["N", 0.1667, 0.1667, 0.3605], ["N", 0.3333, 0.5, 0.3605], ["N", 0.5, 0.8333, 0.3605], ["N", 0.5, 0.3333, 0.3605], ["N", 0.6667, 0.6667, 0.3605], ["N", 0.8333, 1.0, 0.3605], ["N", 0.6667, 0.1667, 0.3605], ["N", 0.8333, 0.5, 0.3605], ["N", 0.0, 0.8333, 0.3605], ["N", 1.0, 0.3333, 0.3605], ["H", 0.3333, 1.0, 0.3389], ["H", 0.1667, 0.1667, 0.3389], ["H", 0.3333, 0.5, 0.3389], ["H", 0.5, 0.8333, 0.3389], ["H", 0.6667, 0.6667, 0.3389], ["H", 0.6667, 0.1667, 0.3389], ["H", 0.8333, 0.5, 0.3389], ["H", 0.0, 0.8333, 0.3389], ["H", 1.0, 0.3333, 0.3389], ["Ga", 0.0068, 0.5121, 0.9957], ["Ga", 0.1553, 0.8171, 0.0015], ["Ga", 0.997, 0.0002, 0.0013], ["Ga", 0.1643, 0.3331, 0.9995], ["Ga", 0.3341, 0.6661, 0.0004], ["Ga", 0.3362, 0.1619, 0.9994], ["Ga", 0.5085, 0.4977, 0.0003], ["Ga", 0.6696, 0.8332, 0.0028], ["Ga", 0.4988, 0.9944, 0.0017], ["Ga", 0.6654, 0.3279, 0.0015], ["Ga", 0.8399, 0.6703, 1.0], ["Ga", 0.8326, 0.1657, 0.0016], ["N", 0.1708, 0.6602, 0.0154], ["N", 0.326, 0.99, 0.0128], ["N", 0.1699, 0.1673, 0.0116], ["N", 0.3379, 0.4984, 0.0113], ["N", 0.4999, 0.8296, 0.0138], ["N", 0.4984, 0.3278, 0.0143], ["N", 0.6688, 0.666, 0.0143], ["N", 0.834, 0.0012, 0.0159], ["N", 0.6652, 0.1617, 0.0149], ["N", 0.8331, 0.4973, 0.0118], ["N", 0.9995, 0.8374, 0.0147], ["N", 0.9995, 0.3375, 0.0123], ["Ga", 0.1665, 0.6649, 0.0556], ["Ga", 0.3318, 0.9984, 0.0547], ["Ga", 0.1674, 0.1669, 0.0544], ["Ga", 0.3342, 0.5001, 0.0542], ["Ga", 0.4996, 0.8327, 0.0554], ["Ga", 0.4998, 0.3325, 0.0553], ["Ga", 0.6672, 0.6664, 0.0553], ["Ga", 0.8337, 0.0005, 0.0561], ["Ga", 0.6669, 0.1661, 0.0557], ["Ga", 0.8344, 0.4998, 0.0541], ["Ga", 0.9996, 0.8338, 0.0555], ["Ga", 0.0, 0.3351, 0.0541], ["N", 0.0, 0.5, 0.0685], ["N", 0.1667, 0.8333, 0.0685], ["N", 0.0, 0.0, 0.0685], ["N", 0.1667, 0.3333, 0.0685], ["N", 0.3333, 0.6667, 0.0685], ["N", 0.3333, 0.1667, 0.0685], ["N", 0.5, 0.5, 0.0685], ["N", 0.6667, 0.8333, 0.0685], ["N", 0.5, 0.0, 0.0685], ["N", 0.6667, 0.3333, 0.0685], ["N", 0.8333, 0.6667, 0.0685], ["N", 0.8333, 0.1667, 0.0685], ["Ga", 0.0, 0.5, 0.1099], ["Ga", 0.1667, 0.8333, 0.1099], ["Ga", 0.0, 0.0, 0.1099], ["Ga", 0.1667, 0.3333, 0.1099], ["Ga", 0.3333, 0.6667, 0.1099], ["Ga", 0.3333, 0.1667, 0.1099], ["Ga", 0.5, 0.5, 0.1099], ["Ga", 0.6667, 0.8333, 0.1099], ["Ga", 0.5, 0.0, 0.1099], ["Ga", 0.6667, 0.3333, 0.1099], ["Ga", 0.8333, 0.6667, 0.1099], ["Ga", 0.8333, 0.1667, 0.1099], ["N", 0.1667, 0.6667, 0.1235], ["N", 0.3333, 1.0, 0.1235], ["N", 0.1667, 0.1667, 0.1235], ["N", 0.3333, 0.5, 0.1235], ["N", 0.5, 0.8333, 0.1235], ["N", 0.5, 0.3333, 0.1235], ["N", 0.6667, 0.6667, 0.1235], ["N", 0.8333, 1.0, 0.1235], ["N", 0.6667, 0.1667, 0.1235], ["N", 0.8333, 0.5, 0.1235], ["N", 0.0, 0.8333, 0.1235], ["N", 1.0, 0.3333, 0.1235], ["Ga", 0.1667, 0.6667, 0.1649], ["Ga", 0.3333, 1.0, 0.1649], ["Ga", 0.1667, 0.1667, 0.1649], ["Ga", 0.3333, 0.5, 0.1649], ["Ga", 0.5, 0.8333, 0.1649], ["Ga", 0.5, 0.3333, 0.1649], ["Ga", 0.6667, 0.6667, 0.1649], ["Ga", 0.8333, 1.0, 0.1649], ["Ga", 0.6667, 0.1667, 0.1649], ["Ga", 0.8333, 0.5, 0.1649], ["Ga", 0.0, 0.8333, 0.1649], ["Ga", 1.0, 0.3333, 0.1649], ["N", 0.0, 0.5, 0.1785], ["N", 0.1667, 0.8333, 0.1785], ["N", 0.0, 0.0, 0.1785], ["N", 0.1667, 0.3333, 0.1785], ["N", 0.3333, 0.6667, 0.1785], ["N", 0.3333, 0.1667, 0.1785], ["N", 0.5, 0.5, 0.1785], ["N", 0.6667, 0.8333, 0.1785], ["N", 0.5, 0.0, 0.1785], ["N", 0.6667, 0.3333, 0.1785], ["N", 0.8333, 0.6667, 0.1785], ["N", 0.8333, 0.1667, 0.1785], ["Ga", 0.0, 0.5, 0.2199], ["Ga", 0.1667, 0.8333, 0.2199], ["Ga", 0.0, 0.0, 0.2199], ["Ga", 0.1667, 0.3333, 0.2199], ["Ga", 0.3333, 0.6667, 0.2199], ["Ga", 0.3333, 0.1667, 0.2199], ["Ga", 0.5, 0.5, 0.2199], ["Ga", 0.6667, 0.8333, 0.2199], ["Ga", 0.5, 0.0, 0.2199], ["Ga", 0.6667, 0.3333, 0.2199], ["Ga", 0.8333, 0.6667, 0.2199], ["Ga", 0.8333, 0.1667, 0.2199], ["N", 0.1667, 0.6667, 0.2334], ["N", 0.3333, 1.0, 0.2334], ["N", 0.1667, 0.1667, 0.2334], ["N", 0.3333, 0.5, 0.2334], ["N", 0.5, 0.8333, 0.2334], ["N", 0.5, 0.3333, 0.2334], ["N", 0.6667, 0.6667, 0.2334], ["N", 0.8333, 1.0, 0.2334], ["N", 0.6667, 0.1667, 0.2334], ["N", 0.8333, 0.5, 0.2334], ["N", 0.0, 0.8333, 0.2334], ["N", 1.0, 0.3333, 0.2334], ["H", 0.3333, 1.0, 0.255], ["H", 0.1667, 0.1667, 0.255], ["H", 0.3333, 0.5, 0.255], ["H", 0.5, 0.8333, 0.255], ["H", 0.6667, 0.6667, 0.255], ["H", 0.6667, 0.1667, 0.255], ["H", 0.8333, 0.5, 0.255], ["H", 0.0, 0.8333, 0.255], ["H", 1.0, 0.3333, 0.255], ["Sc", 0.5067, 0.1781, 0.7492], ["O", 0.7766, 0.0716, 0.8046], ["O", 0.6802, 0.8342, 0.6323], ["P", 0.6821, 0.5748, 0.9433], ["O", 0.6427, 0.6931, 0.6756], ["O", 0.1477, 0.2825, 0.6325], ["O", 0.7534, 0.7953, 0.7258], ["O", 0.8683, 0.1622, 0.6297], ["O", 0.8068, 0.6862, 0.9616], ["Sc", 0.3186, 0.055, 0.8085], ["O", 0.7891, 0.6562, 0.8653], ["O", 0.0945, 0.4698, 0.7533], ["Sc", 0.0101, 0.5087, 0.7871], ["Sc", 0.0108, 0.1023, 0.717], ["Sc", 0.005, 0.3343, 0.6579], ["Sc", 0.578, 0.959, 0.7901], ["O", 0.0021, 0.2873, 0.9157], ["O", 0.1859, 0.6966, 0.6714], ["O", 0.5465, 0.5696, 0.7305], ["P", 0.765, 0.499, 0.7725], ["P", 0.1589, 0.2221, 0.7834], ["O", 0.6232, 0.274, 0.8752], ["Sc", 0.3144, 0.1012, 0.694], ["O", 0.1867, 0.6279, 0.8078], ["O", 0.807, 0.9755, 0.9204], ["O", 0.5576, 0.4841, 0.963], ["O", 0.7812, 0.6741, 0.6335], ["O", 0.5638, 0.4605, 0.8633], ["O", 0.7388, 0.2164, 0.6689], ["O", 0.8915, 0.9121, 0.8739], ["O", 0.5869, 0.9011, 0.7493], ["O", 0.5873, 0.6978, 0.8677], ["O", 0.4238, 0.7379, 0.677], ["P", 0.5127, 0.1504, 0.952], ["O", 0.0397, 0.6922, 0.9733], ["O", 0.0875, 0.7647, 0.6294], ["O", 0.1966, 0.9494, 0.7718], ["O", 0.3089, 0.6933, 0.962], ["O", 0.6466, 0.9554, 0.6999], ["P", 0.1687, 0.16, 0.6433], ["O", 0.3865, 0.2479, 0.8815], ["O", 0.0391, 0.7898, 0.8623], ["O", 0.1461, 0.3206, 0.7189], ["O", 0.2191, 0.5154, 0.9233], ["O", 0.9545, 0.9927, 0.9627], ["O", 0.4458, 0.7961, 0.8132], ["O", 0.2301, 0.048, 0.8506], ["P", 0.5113, 0.3036, 0.8599], ["O", 0.4271, 0.7551, 0.915], ["Sc", 0.9335, 0.1203, 0.8867], ["P", 0.6449, 0.6197, 0.8508], ["P", 0.1451, 0.46, 0.7241], ["O", 0.2263, 0.0052, 0.901], ["O", 0.3934, 0.2508, 0.727], ["O", 0.1063, 0.759, 0.7356], ["O", 0.2471, 0.1795, 0.8002], ["O", 0.3087, 0.1837, 0.6311], ["Sc", 0.9632, 0.6012, 0.7125], ["O", 0.9282, 0.1334, 0.6817], ["O", 0.7667, 0.5744, 0.7129], ["O", 0.0082, 0.4568, 0.954], ["O", 0.5579, 0.05, 0.6357], ["Sc", 0.2428, 0.8656, 0.8712], ["O", 0.5248, 0.1524, 0.9193], ["O", 0.7057, 0.1089, 0.8935], ["P", 0.921, 0.7923, 0.8778], ["O", 0.1475, 0.3323, 0.9603], ["O", 0.8377, 0.081, 0.7369], ["P", 0.0851, 0.3888, 0.9386], ["Sc", 0.3524, 0.3984, 0.7364], ["P", 0.8217, 0.9928, 0.9526], ["Sc", 0.6181, 0.7947, 0.9042], ["O", 0.0416, 0.4654, 0.7025], ["O", 0.9108, 0.1813, 0.849], ["O", 0.7492, 0.6307, 0.7634], ["O", 0.6334, 0.6478, 0.9227], ["O", 0.9341, 0.7672, 0.9092], ["O", 0.5192, 0.5674, 0.6311], ["O", 0.2595, 0.373, 0.7741], ["P", 0.6864, 0.0266, 0.7294], ["O", 0.0487, 0.2108, 0.8066], ["O", 0.6455, 0.2753, 0.9635], ["O", 0.1834, 0.1656, 0.6755], ["O", 0.7497, 0.5001, 0.9289], ["O", 0.2268, 0.9373, 0.667], ["O", 0.1826, 0.7207, 0.9188], ["P", 0.287, 0.6788, 0.9299], ["O", 0.3395, 0.9868, 0.7283], ["O", 0.2265, 0.4984, 0.6621], ["O", 0.1208, 0.9846, 0.7211], ["O", 0.8376, 0.5298, 0.8007], ["P", 0.2993, 0.7431, 0.8258], ["O", 0.914, 0.3327, 0.8088], ["Sc", 0.9656, 0.6433, 0.9348], ["O", 0.6857, 0.8645, 0.9638], ["P", 0.1195, 0.7882, 0.661], ["O", 0.4594, 0.0107, 0.8751], ["O", 0.8758, 0.4975, 0.7523], ["O", 0.6346, 0.31, 0.6325], ["P", 0.7101, 0.6456, 0.7314], ["O", 0.3826, 0.1586, 0.9606], ["O", 0.987, 0.4581, 0.6329], ["P", 0.232, 0.1092, 0.8795], ["Sc", 0.7562, 0.0365, 0.6601], ["O", 0.4988, 0.0119, 0.9623], ["O", 0.286, 0.7088, 0.8574], ["O", 0.498, 0.1742, 0.6746], ["P", 0.9061, 0.1969, 0.817], ["O", 0.6505, 0.1426, 0.7327], ["O", 0.2739, 0.8707, 0.8263], ["O", 0.3288, 0.7135, 0.6294], ["O", 0.3053, 0.5646, 0.7224], ["P", 0.6559, 0.687, 0.644], ["P", 0.2938, 0.6532, 0.6594], ["P", 0.6072, 0.1911, 0.6531], ["O", 0.4828, 0.2433, 0.8313], ["P", 0.5822, 0.1265, 0.89], ["O", 0.1343, 0.1651, 0.8848], ["P", 0.1867, 0.918, 0.7405], ["Sc", 0.5393, 0.7377, 0.7083], ["O", 0.0443, 0.0215, 0.6324], ["O", 0.6409, 0.6241, 0.8202], ["O", 0.0771, 0.1297, 0.7593], ["O", 0.9886, 0.7267, 0.6788], ["O", 0.4853, 0.0707, 0.7856], ["O", 0.8262, 0.1277, 0.9628], ["O", 0.6231, 0.3696, 0.7688]]}, "structure_after_r2scan": {"lattice_angstrom": [[9.567, 5.524, 0.0], [-9.567, 5.524, 0.0], [0.0, 0.0, 47.243]], "sites_fractional": [["Ga", 0.0006, 0.4996, 0.596], ["Ga", 0.1625, 0.8298, 0.5938], ["Ga", 0.0028, 0.0032, 0.5934], ["Ga", 0.164, 0.3306, 0.5927], ["Ga", 0.3319, 0.6693, 0.5924], ["Ga", 0.3341, 0.1709, 0.5924], ["Ga", 0.5027, 0.5074, 0.5939], ["Ga", 0.6697, 0.838, 0.5919], ["Ga", 0.5074, 0.0077, 0.5963], ["Ga", 0.6685, 0.3353, 0.594], ["Ga", 0.8309, 0.6705, 0.5953], ["Ga", 0.8398, 0.1716, 0.5931], ["N", 0.1642, 0.6662, 0.5797], ["N", 0.3351, 0.0003, 0.5826], ["N", 0.1675, 0.1677, 0.5785], ["N", 0.3323, 0.5006, 0.5812], ["N", 0.502, 0.8395, 0.581], ["N", 0.5021, 0.339, 0.5808], ["N", 0.6674, 0.6705, 0.579], ["N", 0.8367, 0.0016, 0.5796], ["N", 0.6701, 0.1702, 0.5802], ["N", 0.8339, 0.5046, 0.582], ["N", 0.9979, 0.8344, 0.5805], ["N", 0.0038, 0.337, 0.5791], ["Ga", 0.1652, 0.6656, 0.539], ["Ga", 0.3338, 0.9994, 0.5398], ["Ga", 0.1662, 0.1667, 0.5382], ["Ga", 0.333, 0.4997, 0.5392], ["Ga", 0.5006, 0.835, 0.5393], ["Ga", 0.5008, 0.3347, 0.5392], ["Ga", 0.6673, 0.6671, 0.5385], ["Ga", 0.8343, 0.0005, 0.5387], ["Ga", 0.6672, 0.167, 0.5392], ["Ga", 0.834, 0.5011, 0.5401], ["Ga", 0.9989, 0.8331, 0.5393], ["Ga", 0.0006, 0.3343, 0.5388], ["N", 0.0, 0.5, 0.5254], ["N", 0.1667, 0.8333, 0.5254], ["N", 0.0, 0.0, 0.5254], ["N", 0.1667, 0.3333, 0.5254], ["N", 0.3333, 0.6667, 0.5254], ["N", 0.3333, 0.1667, 0.5254], ["N", 0.5, 0.5, 0.5254], ["N", 0.6667, 0.8333, 0.5254], ["N", 0.5, 0.0, 0.5254], ["N", 0.6667, 0.3333, 0.5254], ["N", 0.8333, 0.6667, 0.5254], ["N", 0.8333, 0.1667, 0.5254], ["Ga", 0.0, 0.5, 0.4839], ["Ga", 0.1667, 0.8333, 0.4839], ["Ga", 0.0, 0.0, 0.4839], ["Ga", 0.1667, 0.3333, 0.4839], ["Ga", 0.3333, 0.6667, 0.4839], ["Ga", 0.3333, 0.1667, 0.4839], ["Ga", 0.5, 0.5, 0.4839], ["Ga", 0.6667, 0.8333, 0.4839], ["Ga", 0.5, 0.0, 0.4839], ["Ga", 0.6667, 0.3333, 0.4839], ["Ga", 0.8333, 0.6667, 0.4839], ["Ga", 0.8333, 0.1667, 0.4839], ["N", 0.1667, 0.6667, 0.4704], ["N", 0.3333, 1.0, 0.4704], ["N", 0.1667, 0.1667, 0.4704], ["N", 0.3333, 0.5, 0.4704], ["N", 0.5, 0.8333, 0.4704], ["N", 0.5, 0.3333, 0.4704], ["N", 0.6667, 0.6667, 0.4704], ["N", 0.8333, 1.0, 0.4704], ["N", 0.6667, 0.1667, 0.4704], ["N", 0.8333, 0.5, 0.4704], ["N", 0.0, 0.8333, 0.4704], ["N", 1.0, 0.3333, 0.4704], ["Ga", 0.1667, 0.6667, 0.429], ["Ga", 0.3333, 1.0, 0.429], ["Ga", 0.1667, 0.1667, 0.429], ["Ga", 0.3333, 0.5, 0.429], ["Ga", 0.5, 0.8333, 0.429], ["Ga", 0.5, 0.3333, 0.429], ["Ga", 0.6667, 0.6667, 0.429], ["Ga", 0.8333, 1.0, 0.429], ["Ga", 0.6667, 0.1667, 0.429], ["Ga", 0.8333, 0.5, 0.429], ["Ga", 0.0, 0.8333, 0.429], ["Ga", 1.0, 0.3333, 0.429], ["N", 0.0, 0.5, 0.4154], ["N", 0.1667, 0.8333, 0.4154], ["N", 0.0, 0.0, 0.4154], ["N", 0.1667, 0.3333, 0.4154], ["N", 0.3333, 0.6667, 0.4154], ["N", 0.3333, 0.1667, 0.4154], ["N", 0.5, 0.5, 0.4154], ["N", 0.6667, 0.8333, 0.4154], ["N", 0.5, 0.0, 0.4154], ["N", 0.6667, 0.3333, 0.4154], ["N", 0.8333, 0.6667, 0.4154], ["N", 0.8333, 0.1667, 0.4154], ["Ga", 0.0, 0.5, 0.374], ["Ga", 0.1667, 0.8333, 0.374], ["Ga", 0.0, 0.0, 0.374], ["Ga", 0.1667, 0.3333, 0.374], ["Ga", 0.3333, 0.6667, 0.374], ["Ga", 0.3333, 0.1667, 0.374], ["Ga", 0.5, 0.5, 0.374], ["Ga", 0.6667, 0.8333, 0.374], ["Ga", 0.5, 0.0, 0.374], ["Ga", 0.6667, 0.3333, 0.374], ["Ga", 0.8333, 0.6667, 0.374], ["Ga", 0.8333, 0.1667, 0.374], ["N", 0.1667, 0.6667, 0.3605], ["N", 0.3333, 1.0, 0.3605], ["N", 0.1667, 0.1667, 0.3605], ["N", 0.3333, 0.5, 0.3605], ["N", 0.5, 0.8333, 0.3605], ["N", 0.5, 0.3333, 0.3605], ["N", 0.6667, 0.6667, 0.3605], ["N", 0.8333, 1.0, 0.3605], ["N", 0.6667, 0.1667, 0.3605], ["N", 0.8333, 0.5, 0.3605], ["N", 0.0, 0.8333, 0.3605], ["N", 1.0, 0.3333, 0.3605], ["H", 0.3333, 1.0, 0.3389], ["H", 0.1667, 0.1667, 0.3389], ["H", 0.3333, 0.5, 0.3389], ["H", 0.5, 0.8333, 0.3389], ["H", 0.6667, 0.6667, 0.3389], ["H", 0.6667, 0.1667, 0.3389], ["H", 0.8333, 0.5, 0.3389], ["H", 0.0, 0.8333, 0.3389], ["H", 1.0, 0.3333, 0.3389], ["Ga", 0.0057, 0.5114, 0.9955], ["Ga", 0.1545, 0.8167, 0.001], ["Ga", 0.9963, 0.9999, 0.001], ["Ga", 0.1638, 0.3331, 0.9994], ["Ga", 0.3329, 0.6661, 0.0003], ["Ga", 0.3353, 0.1617, 0.9993], ["Ga", 0.5077, 0.4972, 0.0002], ["Ga", 0.6686, 0.8327, 0.0025], ["Ga", 0.498, 0.9944, 0.0011], ["Ga", 0.6645, 0.3272, 0.0013], ["Ga", 0.8395, 0.67, 0.9995], ["Ga", 0.832, 0.1651, 0.0013], ["N", 0.1693, 0.6597, 0.0154], ["N", 0.3255, 0.9897, 0.0127], ["N", 0.1692, 0.1671, 0.0116], ["N", 0.3374, 0.4986, 0.0114], ["N", 0.4994, 0.83, 0.0136], ["N", 0.498, 0.3276, 0.0143], ["N", 0.6683, 0.6658, 0.0142], ["N", 0.8333, 0.0007, 0.0158], ["N", 0.6648, 0.1612, 0.0148], ["N", 0.8324, 0.4969, 0.0117], ["N", 0.9987, 0.8371, 0.0146], ["N", 0.9988, 0.3366, 0.0124], ["Ga", 0.1663, 0.6649, 0.0555], ["Ga", 0.3316, 0.9982, 0.0546], ["Ga", 0.1673, 0.1668, 0.0542], ["Ga", 0.3341, 0.5001, 0.0541], ["Ga", 0.4996, 0.8328, 0.0552], ["Ga", 0.4997, 0.3326, 0.0552], ["Ga", 0.6672, 0.6665, 0.0551], ["Ga", 0.8336, 0.0005, 0.056], ["Ga", 0.6668, 0.1659, 0.0555], ["Ga", 0.8343, 0.4998, 0.054], ["Ga", 0.9995, 0.8339, 0.0553], ["Ga", 0.9998, 0.3349, 0.054], ["N", 0.0, 0.5, 0.0685], ["N", 0.1667, 0.8333, 0.0685], ["N", 0.0, 0.0, 0.0685], ["N", 0.1667, 0.3333, 0.0685], ["N", 0.3333, 0.6667, 0.0685], ["N", 0.3333, 0.1667, 0.0685], ["N", 0.5, 0.5, 0.0685], ["N", 0.6667, 0.8333, 0.0685], ["N", 0.5, 0.0, 0.0685], ["N", 0.6667, 0.3333, 0.0685], ["N", 0.8333, 0.6667, 0.0685], ["N", 0.8333, 0.1667, 0.0685], ["Ga", 0.0, 0.5, 0.1099], ["Ga", 0.1667, 0.8333, 0.1099], ["Ga", 0.0, 0.0, 0.1099], ["Ga", 0.1667, 0.3333, 0.1099], ["Ga", 0.3333, 0.6667, 0.1099], ["Ga", 0.3333, 0.1667, 0.1099], ["Ga", 0.5, 0.5, 0.1099], ["Ga", 0.6667, 0.8333, 0.1099], ["Ga", 0.5, 0.0, 0.1099], ["Ga", 0.6667, 0.3333, 0.1099], ["Ga", 0.8333, 0.6667, 0.1099], ["Ga", 0.8333, 0.1667, 0.1099], ["N", 0.1667, 0.6667, 0.1235], ["N", 0.3333, 1.0, 0.1235], ["N", 0.1667, 0.1667, 0.1235], ["N", 0.3333, 0.5, 0.1235], ["N", 0.5, 0.8333, 0.1235], ["N", 0.5, 0.3333, 0.1235], ["N", 0.6667, 0.6667, 0.1235], ["N", 0.8333, 1.0, 0.1235], ["N", 0.6667, 0.1667, 0.1235], ["N", 0.8333, 0.5, 0.1235], ["N", 0.0, 0.8333, 0.1235], ["N", 1.0, 0.3333, 0.1235], ["Ga", 0.1667, 0.6667, 0.1649], ["Ga", 0.3333, 1.0, 0.1649], ["Ga", 0.1667, 0.1667, 0.1649], ["Ga", 0.3333, 0.5, 0.1649], ["Ga", 0.5, 0.8333, 0.1649], ["Ga", 0.5, 0.3333, 0.1649], ["Ga", 0.6667, 0.6667, 0.1649], ["Ga", 0.8333, 1.0, 0.1649], ["Ga", 0.6667, 0.1667, 0.1649], ["Ga", 0.8333, 0.5, 0.1649], ["Ga", 0.0, 0.8333, 0.1649], ["Ga", 1.0, 0.3333, 0.1649], ["N", 0.0, 0.5, 0.1785], ["N", 0.1667, 0.8333, 0.1785], ["N", 0.0, 0.0, 0.1785], ["N", 0.1667, 0.3333, 0.1785], ["N", 0.3333, 0.6667, 0.1785], ["N", 0.3333, 0.1667, 0.1785], ["N", 0.5, 0.5, 0.1785], ["N", 0.6667, 0.8333, 0.1785], ["N", 0.5, 0.0, 0.1785], ["N", 0.6667, 0.3333, 0.1785], ["N", 0.8333, 0.6667, 0.1785], ["N", 0.8333, 0.1667, 0.1785], ["Ga", 0.0, 0.5, 0.2199], ["Ga", 0.1667, 0.8333, 0.2199], ["Ga", 0.0, 0.0, 0.2199], ["Ga", 0.1667, 0.3333, 0.2199], ["Ga", 0.3333, 0.6667, 0.2199], ["Ga", 0.3333, 0.1667, 0.2199], ["Ga", 0.5, 0.5, 0.2199], ["Ga", 0.6667, 0.8333, 0.2199], ["Ga", 0.5, 0.0, 0.2199], ["Ga", 0.6667, 0.3333, 0.2199], ["Ga", 0.8333, 0.6667, 0.2199], ["Ga", 0.8333, 0.1667, 0.2199], ["N", 0.1667, 0.6667, 0.2334], ["N", 0.3333, 1.0, 0.2334], ["N", 0.1667, 0.1667, 0.2334], ["N", 0.3333, 0.5, 0.2334], ["N", 0.5, 0.8333, 0.2334], ["N", 0.5, 0.3333, 0.2334], ["N", 0.6667, 0.6667, 0.2334], ["N", 0.8333, 1.0, 0.2334], ["N", 0.6667, 0.1667, 0.2334], ["N", 0.8333, 0.5, 0.2334], ["N", 0.0, 0.8333, 0.2334], ["N", 1.0, 0.3333, 0.2334], ["H", 0.3333, 1.0, 0.255], ["H", 0.1667, 0.1667, 0.255], ["H", 0.3333, 0.5, 0.255], ["H", 0.5, 0.8333, 0.255], ["H", 0.6667, 0.6667, 0.255], ["H", 0.6667, 0.1667, 0.255], ["H", 0.8333, 0.5, 0.255], ["H", 0.0, 0.8333, 0.255], ["H", 1.0, 0.3333, 0.255], ["Sc", 0.5059, 0.1814, 0.75], ["O", 0.7761, 0.0687, 0.8051], ["O", 0.6814, 0.8362, 0.6322], ["P", 0.6791, 0.5731, 0.9432], ["O", 0.6471, 0.6994, 0.6757], ["O", 0.1503, 0.2846, 0.6322], ["O", 0.7573, 0.8028, 0.726], ["O", 0.8708, 0.1611, 0.6298], ["O", 0.804, 0.6849, 0.9615], ["Sc", 0.3175, 0.0548, 0.809], ["O", 0.7894, 0.6598, 0.8649], ["O", 0.0941, 0.4687, 0.7546], ["Sc", 0.0076, 0.5083, 0.7879], ["Sc", 0.0071, 0.1029, 0.7187], ["Sc", 0.0083, 0.3352, 0.6585], ["Sc", 0.5766, 0.9587, 0.7907], ["O", 0.0021, 0.2869, 0.916], ["O", 0.1876, 0.6968, 0.6715], ["O", 0.5503, 0.5762, 0.7307], ["P", 0.766, 0.504, 0.7727], ["P", 0.1553, 0.2206, 0.7847], ["O", 0.6248, 0.2797, 0.8755], ["Sc", 0.3169, 0.1048, 0.6944], ["O", 0.1836, 0.6254, 0.8092], ["O", 0.8065, 0.9746, 0.9202], ["O", 0.5549, 0.4822, 0.9629], ["O", 0.7839, 0.6777, 0.6335], ["O", 0.563, 0.4648, 0.8633], ["O", 0.7397, 0.2155, 0.6687], ["O", 0.8969, 0.9164, 0.8732], ["O", 0.5842, 0.9058, 0.7493], ["O", 0.5888, 0.703, 0.8681], ["O", 0.4258, 0.7396, 0.6772], ["P", 0.51, 0.1512, 0.9519], ["O", 0.0385, 0.6929, 0.973], ["O", 0.0928, 0.7685, 0.6297], ["O", 0.2004, 0.9538, 0.7721], ["O", 0.3055, 0.6932, 0.9623], ["O", 0.6475, 0.9587, 0.7001], ["P", 0.1725, 0.1627, 0.6432], ["O", 0.3873, 0.2507, 0.8817], ["O", 0.0397, 0.7886, 0.8627], ["O", 0.1477, 0.3216, 0.7202], ["O", 0.2166, 0.516, 0.9235], ["O", 0.9535, 0.9918, 0.9625], ["O", 0.4424, 0.7942, 0.8133], ["O", 0.2312, 0.0485, 0.8513], ["P", 0.5118, 0.308, 0.8601], ["O", 0.4231, 0.7557, 0.9153], ["Sc", 0.9349, 0.12, 0.8867], ["P", 0.6448, 0.6238, 0.8509], ["P", 0.1456, 0.4605, 0.7254], ["O", 0.2269, 0.0077, 0.9017], ["O", 0.3934, 0.2539, 0.7278], ["O", 0.1083, 0.7625, 0.7359], ["O", 0.2413, 0.1758, 0.8017], ["O", 0.3117, 0.1863, 0.6307], ["Sc", 0.9646, 0.6042, 0.7131], ["O", 0.931, 0.1348, 0.6824], ["O", 0.77, 0.5818, 0.7131], ["O", 0.0059, 0.4544, 0.9543], ["O", 0.5567, 0.0508, 0.6356], ["Sc", 0.2449, 0.8695, 0.8714], ["O", 0.521, 0.1551, 0.9192], ["O", 0.7065, 0.1154, 0.8946], ["P", 0.922, 0.7943, 0.8776], ["O", 0.1483, 0.3326, 0.9603], ["O", 0.835, 0.0884, 0.7375], ["P", 0.084, 0.3881, 0.9388], ["Sc", 0.3559, 0.4027, 0.7379], ["P", 0.8207, 0.9918, 0.9524], ["Sc", 0.6142, 0.7939, 0.9048], ["O", 0.0431, 0.4669, 0.7038], ["O", 0.905, 0.1811, 0.8497], ["O", 0.7542, 0.6377, 0.7634], ["O", 0.6295, 0.6453, 0.9227], ["O", 0.9311, 0.7687, 0.9092], ["O", 0.5223, 0.5691, 0.6314], ["O", 0.2585, 0.3702, 0.7752], ["P", 0.684, 0.0316, 0.7295], ["O", 0.0469, 0.2133, 0.808], ["O", 0.6431, 0.2758, 0.9634], ["O", 0.1884, 0.1694, 0.6752], ["O", 0.7473, 0.4996, 0.9286], ["O", 0.2308, 0.9394, 0.6676], ["O", 0.1792, 0.7205, 0.9193], ["P", 0.2836, 0.6789, 0.9302], ["O", 0.341, 0.9898, 0.7285], ["O", 0.2284, 0.498, 0.6635], ["O", 0.1231, 0.9892, 0.7217], ["O", 0.8378, 0.534, 0.801], ["P", 0.2978, 0.7425, 0.8265], ["O", 0.9071, 0.3298, 0.809], ["Sc", 0.9634, 0.6451, 0.9343], ["O", 0.6844, 0.8635, 0.9635], ["P", 0.1233, 0.7905, 0.6614], ["O", 0.4626, 0.0166, 0.8747], ["O", 0.8761, 0.4998, 0.7527], ["O", 0.6384, 0.3112, 0.6325], ["P", 0.7141, 0.653, 0.7317], ["O", 0.3798, 0.1588, 0.9606], ["O", 0.9924, 0.4582, 0.6327], ["P", 0.2337, 0.1117, 0.8801], ["Sc", 0.7598, 0.037, 0.6607], ["O", 0.4969, 0.0125, 0.9619], ["O", 0.288, 0.7121, 0.8583], ["O", 0.4995, 0.178, 0.6744], ["P", 0.9026, 0.1961, 0.8177], ["O", 0.6461, 0.1463, 0.7318], ["O", 0.2722, 0.8699, 0.8267], ["O", 0.3281, 0.7084, 0.6297], ["O", 0.3052, 0.5664, 0.7236], ["P", 0.6585, 0.69, 0.6443], ["P", 0.295, 0.6525, 0.66], ["P", 0.6083, 0.1919, 0.6532], ["O", 0.483, 0.2475, 0.8316], ["P", 0.5831, 0.1318, 0.8902], ["O", 0.136, 0.1682, 0.8848], ["P", 0.1887, 0.9216, 0.7409], ["Sc", 0.54, 0.742, 0.709], ["O", 0.0481, 0.024, 0.6323], ["O", 0.639, 0.6286, 0.8203], ["O", 0.071, 0.1277, 0.7609], ["O", 0.9914, 0.7282, 0.6789], ["O", 0.4863, 0.0725, 0.7863], ["O", 0.825, 0.1266, 0.9625], ["O", 0.6233, 0.3764, 0.7688]]}, "definitions": "The barrier for holes is the channel's valence edge less the insulator's, and that for electrons is the insulator's conduction edge less the channel's. By our own rule, the glass's valence edge passes over one filled level for every 20 anions, which in oxides usually puts it 0.2 to 0.7 eV under the highest, and with nitrogen can put it further. Its conduction edge passes over up to as many empty levels that are spread over fewer than ten atoms.", "run_times": ["r²SCAN and HSE06 on the channel's crystal (4 atoms): 11 s on 16 vCPUs (Intel Xeon).", "melt, quench and vibrations of the glass with PET-MAD, 6 runs (112 atoms): 1,567 to 2,233 s each on 4 vCPUs (AMD EPYC, Intel Xeon).", "r²SCAN relaxation of the glass in the DFT code, 6 runs (112 atoms): 344 to 1,344 s each on 16 vCPUs (Intel Xeon).", "levels of the glass in the DFT code, once with HSE06 and twice with dielectric-dependent PBE0, 6 runs (112 atoms): 433 to 582 s each on 16 vCPUs (Intel Xeon).", "melt and quench of the insulator on the channel with PET-MAD, 10 runs (295 atoms): 1,444 to 1,833 s each on 16 vCPUs (AMD EPYC).", "r²SCAN relaxation of the stack in the DFT code, 10 runs (385 atoms): 438 to 1,100 s each on 16 vCPUs (Intel Xeon)."]}